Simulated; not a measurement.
{"material": "amorphous Al₃₂Zn₂₅P₂₃B₂₀ oxide", "nominal_atomic_percent": {"Al": 12.28, "B": 7.68, "O": 61.61, "P": 8.83, "Zn": 9.6}, "how_its_cells_were_made": "The learned potential PET-MAD-S 1.6 cooled 6 melts of about 102 atoms (starting temperature 3900 to 4200 K) at 110 K/ps, with its pressure corrected to DFT's, to 45% of their starting temperature, and then to 300 K in a few ps. VASP, in r²SCAN+rVV10 without spin, then relaxed each glass's atoms and volume at 0 K. Springs kept the hot anions from pairing. So fast a quench leaves more disorder than a real glass has, and the composition may really crystallise or unmix.", "cell": "Number 2 of 6. One cell's values scatter about the glass's.", "atoms_in_the_cell": {"Al": 12, "B": 7, "O": 61, "P": 9, "Zn": 10}, "structure": {"method": "A learned potential's quench, last relaxed in r²SCAN+rVV10 by our DFT code.", "cubic_cell_side_angstrom": 10.837, "positions_angstrom": {"Al": [[7.29, 2.47, 2.02], [6.95, 10.59, 9.75], [1.39, 2.93, 4.02], [4.66, 6.69, 3.76], [2.81, 6.85, 8.58], [8.46, 4.43, 7.94], [0.05, 2.73, 9.64], [7.63, 8.75, 5.36], [3.3, 9.97, 10.81], [8.03, 6.35, 10.28], [1.04, 9.98, 2.14], [10.43, 8.09, 9.36]], "B": [[9.86, 9.15, 3.82], [8.4, 7.25, 7.58], [7.52, 3.79, 10.32], [5.09, 0.77, 0.99], [8.65, 5.03, 5.57], [4.98, 9.4, 4.09], [9.61, 10.78, 10.08]], "O": [[6.29, 9.49, 4.44], [5.25, 10.24, 7.0], [8.6, 5.33, 4.22], [0.02, 2.5, 3.06], [10.59, 9.78, 9.85], [3.7, 3.25, 9.74], [9.92, 1.19, 9.68], [8.95, 2.03, 1.48], [7.19, 3.66, 8.96], [8.42, 4.71, 10.7], [4.31, 8.37, 3.62], [9.46, 7.35, 10.66], [3.8, 0.37, 1.11], [2.66, 1.71, 4.05], [9.92, 3.56, 8.35], [9.6, 5.53, 6.38], [5.64, 0.62, 10.53], [8.4, 10.13, 6.16], [0.3, 2.75, 0.58], [4.45, 8.58, 0.04], [4.52, 7.42, 8.73], [6.32, 6.87, 10.51], [1.34, 4.14, 9.71], [2.59, 0.08, 5.95], [5.85, 1.28, 2.0], [1.44, 6.14, 1.69], [8.13, 6.36, 2.01], [10.27, 10.28, 4.53], [9.66, 1.41, 6.0], [4.04, 6.35, 5.36], [1.56, 6.77, 5.1], [8.42, 10.39, 10.58], [2.46, 5.7, 7.21], [2.82, 4.12, 1.01], [1.32, 7.54, 9.33], [2.85, 10.47, 9.13], [1.22, 1.87, 8.43], [3.85, 5.88, 2.44], [7.03, 0.68, 8.24], [3.16, 5.76, 10.03], [6.79, 3.01, 0.32], [0.01, 10.26, 6.95], [6.36, 9.0, 9.3], [6.36, 6.31, 3.78], [4.34, 10.7, 4.16], [6.31, 1.42, 5.95], [8.81, 8.39, 4.1], [4.84, 1.74, 7.92], [0.9, 3.5, 5.56], [10.6, 8.84, 2.67], [7.0, 4.19, 2.62], [1.95, 9.23, 0.86], [8.09, 6.15, 8.46], [0.11, 0.49, 1.6], [7.84, 4.1, 6.22], [7.64, 1.85, 3.67], [7.56, 7.49, 6.54], [1.99, 10.19, 3.58], [9.49, 7.97, 7.92], [2.11, 4.37, 3.35], [2.83, 8.0, 6.95]], "P": [[2.82, 0.25, 4.47], [9.8, 10.71, 5.99], [5.86, 0.76, 7.25], [2.74, 6.73, 6.05], [7.49, 5.52, 3.1], [2.52, 5.18, 2.16], [2.72, 4.3, 10.26], [10.44, 1.95, 1.68], [5.42, 7.94, 9.86]], "Zn": [[6.16, 0.76, 3.99], [5.63, 2.52, 9.61], [9.54, 7.57, 1.73], [3.06, 1.69, 8.58], [0.1, 2.58, 6.98], [1.85, 7.39, 0.35], [0.86, 10.79, 8.62], [0.53, 5.32, 5.82], [3.44, 9.79, 7.34], [8.0, 2.34, 5.41]]}}, "density": {"method": "The volume that VASP's r²SCAN+rVV10 gave after the learned potential's quench.", "known_error": "It was 4% from the measured density (root mean square) in 45 oxide glasses and dense films.", "g_per_cm3": 3.01}, "thermal_conductivity": {"method": "Calculated by the harmonic theory of Allen and Feldman, in r²SCAN+rVV10 without spin, by our plane-wave PAW DFT code. That relaxed the cell's atoms again at its volume, to 0.003 eV/Å, and found its force constants by perturbation theory, at 500 eV and Γ. They were interpolated to 4×4×4 wavevectors, with the long-ranged forces of the Born charges. A mode's diffusivity sums its couplings to the others by the heat flux, and we gave that sum's delta function a Gaussian's standard deviation of 1.5 meV, which is four spacings of the lower half of the modes. The modes have Bose–Einstein statistics, and the structure is frozen at every temperature. Anharmonicity, the long free paths of sound waves, any electrons' heat and a film's interfaces are left out.", "known_error": "It usually reads low, and it failed its check on films. For about 55 bulk oxide glasses at room temperature, it gave a median 0.8 of the measured value, and 0.65 to 1.1 for eight in ten. About a quarter of those were measured as diffusivities, which we multiplied by our own heat capacities. For 19 oxide and nitride films the median was 0.8 too, but that range was 0.5 to 1.6, and it predicted the changes between one laboratory's films no better than assuming none. In–Zn and In–Ga–Zn oxides read 0.45 to 0.75, and no oxide of Hf or Zr could be checked. Other temperatures are nearly unchecked, and the cold values can be much lower still, as Si₃N₄'s was at 100 K.", "at_300_k_w_per_m_k": 0.69, "along_x_y_and_z_at_300_k_w_per_m_k": [0.706, 0.657, 0.706], "by_temperature_w_per_m_k": {"100 K": 0.38, "150 K": 0.503, "200 K": 0.587, "250 K": 0.646, "300 K": 0.69, "400 K": 0.749, "500 K": 0.785, "600 K": 0.809}}, "dielectric_response": {"method": "Perturbation theory in r²SCAN+rVV10 by our DFT code, on a shifted 2×2×2 mesh, with the ions' part from the harmonic modes at Γ. One soft mode can dominate that part in a cell.", "known_error": "These weren't themselves checked against measurements. In 356 oxide cells both constants were a median 2% above those of a method in VASP, whose static constant erred by about 25% against measured oxides. That one was 1.6 to 1.8 times too high for five of nine films with much La or Zr, and only 0.4 to 0.6 of the four highest measured constants, those of Nb₂O₅, SrTa₂O₆, LaLuO₃ and a bismuth borate.", "electronic_dielectric_constant": 2.51, "static_dielectric_constant": 5.99, "mean_born_charges_e": {"Al": 2.83, "B": 2.09, "O": -1.65, "P": 3.53, "Zn": 2.02}}, "run_times": ["r²SCAN+rVV10 relaxation, perturbation theory with a field and Allen–Feldman sums in our DFT code (99 atoms): 399 s on 16 vCPUs (AMD EPYC)."]}